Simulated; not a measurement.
{"formula": "TiBr2", "space_group": "P-3m1", "property": "surface energy and band edges", "of": {"face": "(1 0 -1 3)", "termination": "Br, with Br at 1.76 Å, Ti at 1.88 Å and Br at 3.52 Å beneath it as cut"}, "method": {"name": "r²SCAN+U+rVV10 (U = 1.4 eV on Ti) on a slab, with HSE06 for the band edges that are marked so", "program": "dft", "known_error": "Magnets with a gap are untested, and on ten faces of other crystals ionisation energies were on average 0.8 eV too low in r²SCAN and 0.4 eV off in HSE06, and up to 1.7 and 1.1 too low. No slab in those tests had a U."}, "notes": ["Those differ slightly, which adds to the error of any difference between the runs, and can by itself fail a check.", "The slab was started in the crystal's magnetic order, and no other was tried at the face.", "The band edges are the crystal's own, and leave out the face's states in the gap.", "Layers, chains or molecules can stay where the learned potential left them, with forces under the limit, so the outer atoms' moves are unsure.", "The moments are sizes, for each element's outermost atoms, however deep those lie. Each is within a sphere whose radius is about 0.4 of its atom's shortest bond, so a change in that bond at the face changes the value by that alone.", "The cut isn't flat, but goes round some atoms.", "The cut breaks 4.3 Ti–Br (2.72 Å) bonds per nm², for the two new faces together.", "In the slab's middle, the orbitals that have a U started from the crystal's own filling. Near its faces they went on from a thinner slab's, which had started from that too. The free atoms were slightly shaken. The outer ions' other fillings weren't searched, and one may lie lower.", "The slab is bare and stoichiometric. A learned potential (PET-OMat) chose its cut and starting positions, from which r²SCAN+U+rVV10 relaxed it, with its middle held. A reconstruction may have been missed.", "The remaining notes are on the crystal's structure and ground state.", "In our tests on five chlorides and bromides, the gap in r²SCAN with a U was up to 1.5 eV too narrow.", "r²SCAN+U+rVV10 can choose the wrong magnetic order, or give one to a crystal that really has none."], "caution": "Some of these results are doubtful; see the notes after them.", "values": {"surface_energy_J_per_m2": null, "ionisation_energy_eV": 5.68, "electron_affinity_eV": 3.57, "ionisation_energy_hse06_eV": 5.84, "electron_affinity_hse06_eV": 3.24, "gap_at_face_eV": 1.95, "filled_surface_states_above_valence_top_eV": 0.16, "tensile_surface_stress_averaged_over_directions_N_per_m": 0.2, "outer_atoms_move_out_from_slab_middle_A": {"Br": -0.33}, "moment_within_spheres_of_topmost_atoms_μB": {"Ti": 1.6}, "their_moment_within_spheres_in_the_crystal_μB": {"Ti": 1.61}}, "structure": {"cell": {"a": 3.894, "c": 6.214}, "sites": [["Ti", "1a", 0, 0, 0], ["Br", "2d", "1/3", "2/3", 0.2443]], "relaxed_in": "r²SCAN+U+rVV10 (U = 1.4 eV on Ti)", "starting_structure": "a calculated one from the Materials Project", "slab": {"atoms": 36, "thickness_A": 21.1, "surface_cell": {"a": 3.9, "b": 12.04, "gamma": 99.3}}}, "ground_state": {"method": "r²SCAN+U+rVV10", "program": "dft", "energy_above_hull_meV_per_atom": 0, "magnetic_order": "antiferromagnetic"}, "notes_on_the_results": {"notes": ["Relaxed in a learned potential, the crystal would itself distort in this face's cell. That may have lowered the surface energy by up to 0.12 J/m², so it isn't given as a value. The slab's free planes may have distorted too, so its other values are less sure.", "In HSE06 the crystal and the slab may have their open shells in different states, so its band edges are less sure.", "The remaining notes are on the crystal's structure and ground state.", "The lowest calculated mixture of competing phases rests on the fitted energy of Ti, with which that metal's compounds are usually off by 0.1 eV for each of its atoms, and seldom by over 0.3. Alloys and other metal-rich compounds of Ti are left out in r²SCAN+U+rVV10, and one of them might lower the mixture.", "In its magnetic order, a distortion strains the crystal by up to 0.4%, which is averaged out in the structure that is given."]}, "run_times": {"this_property": ["The learned potential PET-OMat, first guess at the structure, which DFT may not use (6 atoms): 9 s on 4 vCPUs (Intel Xeon).", "The learned potential PET-OMat, screening and relaxations of candidate slabs, 3 runs (at most 96 atoms): from 42 s (1 face) to 2.1 min (12 faces) on 16 vCPUs, summing to 3.6 min.", "r²SCAN+U+rVV10 relaxation in a fixed cell, 9 runs (spin-polarised): from 11 s (6 atoms, 84 k-points, 4 steps) to 8.7 min (24 atoms, 10 k-points, cell with vacuum, 13 steps) on 16 vCPUs (Intel Xeon), summing to 30 min.", "r²SCAN+U+rVV10 single point, 3 runs (6 atoms, spin-polarised): from 12 s (84 k-points) to 29 s (99 k-points) on 4 vCPUs (Intel Xeon), summing to 57 s.", "r²SCAN+U+rVV10 single point, 9 runs (spin-polarised, cell with vacuum): from 21 s (18 atoms, 8 k-points) to 2.0 min (48 atoms, 9 k-points) on 16 vCPUs (Intel Xeon), summing to 7.2 min.", "r²SCAN+U+rVV10 single point with band energies, 3 runs (spin-polarised, cell with vacuum): from 2.4 min (24 atoms, 18 k-points, bands at 35 k-points) to 2.7 min (48 atoms, 9 k-points, bands at 17 k-points) on 16 vCPUs (Intel Xeon), summing to 7.5 min.", "r²SCAN+U+rVV10 single point with band energies (6 atoms, 48 k-points, bands at 1 k-point, spin-polarised): 9 s on 4 vCPUs (Intel Xeon).", "HSE06 single point with band energies (6 atoms, 48 k-points, bands at 5 k-points, spin-polarised): 22 s on 16 vCPUs (AMD EPYC).", "PBEsol+U single point, 2 runs (6 atoms, 16 k-points, spin-polarised): 5 to 6 s each on 4 vCPUs (AMD EPYC).", "PBEsol+U search for the lowest filling of the orbitals (6 atoms, 16 k-points, spin-polarised, light settings): 10 s on 4 vCPUs (AMD EPYC).", "HSE06 single point with band energies (6 atoms, 48 k-points, bands at 5 k-points, spin-polarised): 2.6 min on 16 vCPUs (AMD EPYC).", "HSE06 single point, 3 runs (spin-polarised, cell with vacuum): from 13 min (18 atoms, 8 k-points) to 34 min (30 atoms, 4 k-points) on 16 vCPUs (Intel Xeon), summing to 62 min.", "Together these used 30 vCPU-hours.", "These runs were for 3 cuts of its faces together."]}}